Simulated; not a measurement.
{"formula": "MgTiF6", "space_group": "Fm-3m", "property": "infrared spectrum", "method": {"name": "r²SCAN, from the harmonic vibrations at Γ and the Born charges", "program": "dft", "known_error": "In our tests of r²SCAN on 200 measured infrared and Raman lines of 41 crystals, half of the frequencies were within 1.6% and nine in ten within 7%, soft ones worst, but no intensity was compared with a measurement."}, "notes": ["By symmetry, the optical modes are A1g + Eg + T2g, seen in Raman spectra alone; 3T1u, seen in infrared spectra alone; and T1g + T2u, seen in neither.", "Only a few kinds of bond are examined in naming a mode's motion, so it may also stretch others.", "The lines are at their harmonic, transverse frequencies, and a negative one is imaginary. Stability away from Γ wasn't calculated. Intensities are areas, averaged over directions and for a mole of the formula as it's written. A relative one has the largest as 100, and is null where symmetry forbids the line. Only the main shares of the kinetic energy are given.", "The remaining notes are on the crystal's structure and ground state.", "The gap of a halide in r²SCAN is typically 25 to 35% too narrow, by our tests."], "caution": "Some of these results are doubtful; see the notes after them.", "structure": {"cell": {"a": 7.688}, "sites": [["Mg", "4a", 0, 0, 0], ["Ti", "4b", 0.5, 0.5, 0.5], ["F", "24e", 0.2571, 0, 0]], "relaxed_in": "r²SCAN", "starting_structure": "a calculated one from the Alexandria database"}, "values": {"infrared_active_lines": 3, "strongest_line_cm-1": null, "as_calculated_for_the_unstable_structure": {"strongest_line_cm-1": 582, "its_intensity_km_per_mol": 2395, "total_intensity_km_per_mol": 3705, "highest_polar_longitudinal_frequency_cm-1": 738, "lines": [{"frequency_cm-1": -33, "symmetry": "T1g", "relative_intensity": null, "raman_active": false, "kinetic_energy": "F 100%"}, {"frequency_cm-1": 164, "symmetry": "T2u", "relative_intensity": null, "raman_active": false, "kinetic_energy": "F 100%"}, {"frequency_cm-1": 247, "symmetry": "T1u", "relative_intensity": 44, "raman_active": false, "kinetic_energy": "F 57%, Mg 27%, Ti 16%"}, {"frequency_cm-1": 291, "symmetry": "T2g", "relative_intensity": null, "raman_active": true, "kinetic_energy": "F 100%"}, {"frequency_cm-1": 403, "symmetry": "T1u", "relative_intensity": 11, "raman_active": false, "kinetic_energy": "Mg 60%, Ti 23%, F 16%", "motion": "stretches Mg–F"}, {"frequency_cm-1": 498, "symmetry": "Eg", "relative_intensity": null, "raman_active": true, "kinetic_energy": "F 100%", "motion": "stretches Ti–F and Mg–F"}, {"frequency_cm-1": 582, "symmetry": "T1u", "relative_intensity": 100, "raman_active": false, "kinetic_energy": "F 65%, Ti 35%", "motion": "stretches Ti–F"}, {"frequency_cm-1": 681, "symmetry": "A1g", "relative_intensity": null, "raman_active": true, "kinetic_energy": "F 100%", "motion": "stretches Ti–F and Mg–F"}]}}, "ground_state": {"method": "r²SCAN", "program": "dft", "energy_above_hull_meV_per_atom": 0, "magnetic_order": "none"}, "notes_on_the_results": {"notes": ["No line or strength counts as a value, since the structure is unstable.", "The Born charges, as means over directions and each element's atoms, are 2.55 for Mg, 4.38 for Ti and −1.15 for F. A line's dipole needn't follow from the mean Born charges, since their principal values run from −2.22 to −0.62 for F. A flat surface's strongest phonon polariton, at which the permittivity is −1, lies at 688 cm⁻¹.", "An imaginary frequency means that in r²SCAN the crystal would distort along that vibration. Moving the atoms along the vibration at 33i cm⁻¹ would lower the space group to I4/m, R-3 or C2/m, or further, depending on how its components are combined."]}, "run_times": {"this_property": ["r²SCAN DFPT Γ-point phonons, permittivity and Born charges with their ground state (8 atoms, 5×5×5 k-mesh, further k-points of its own for the field's response): 39 s on 4 vCPUs (Intel Xeon)."]}}